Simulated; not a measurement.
{"material": "amorphous Si₀.₆Mg₀.₄O₁.₁₆N₀.₂₉ on monolayer MoS₂", "family": "amorphous insulators on monolayer channels", "design": {"channel": "MoS2", "host": "Si", "guest": "Mg", "share": 0.4, "nitrogen": 0.2}, "what": "one periodic stack of amorphous Si₀.₆Mg₀.₄O₁.₁₆N₀.₂₉ and monolayer MoS₂, with two interfaces", "formula": "Mg22Mo12H8N16O68S24Si33", "method": "A stack is periodic, with one perfect trigonal prismatic sheet of 12 formula units between the two faces of a film of the insulator. The film was melted and quenched alone by the learned potential PET-MAD, with every mass set to 25 u, and four hydrogens on each face, which extra anions balance (two H₂O in an oxide). Restraints kept it within 21 Å, the anions apart, and each hydrogen on an anion near its face. That potential, with D3's dispersion, laid the sheet on the film and set the stack's height. Then r²SCAN+rVV10 relaxed its atoms for up to about eight steps at Γ, and r²SCAN at one other k-point lined up the sheet and the film's middle by the potentials at their atoms. The insulator's edges are medians over 6 cells of the glass alone, which PET-MAD quenched and r²SCAN relaxed. They are from PBE0 with 1/ε∞ of exact exchange, in one snapshot of PET-MAD's zero-point and 300 K vibrations. The sheet is cut from the 2H crystal, as r²SCAN+rVV10 relaxes that. Its edges are the free sheet's in HSE06, each moved as spin–orbit coupling moves r²SCAN's. The code is our DFT code, but for the crystal, the spin–orbit shifts and the glass's ε∞, which are VASP's.", "check_against_measurements": {"summary": "This method failed its check, against 20 barriers for holes by photoemission on MoS₂ and WS₂ of one or more layers. A change of insulator was 1.31 eV off (root mean square), where 0.5 was allowed and predicting no change gives 1.28. The values were 1.0 eV off, and the worst, one each of TiO₂ and ZnO, 2.5 eV. Three changes of channel on silica were 0.95 eV off, against 0.57. Six conduction edges by internal photoemission were from 0.4 eV too low to 1.4 eV too high. These figures are from before hydrogen was tethered to the anions in the melt. The channel's gap, which the barrier for electrons subtracts, is unchecked, as are the density, the permittivity and the bonds.", "properties": {}}, "caveats": ["The barriers rest on the dipoles of the film's faces, which the potential and the assumed amount of hydrogen set, and the standard errors leave that out. The potential feels no long-range field, and nothing keeps a film unpolarised. So a stack's barriers are for the film's middle, between faces whose own can differ by 2 eV. An insulator that is grown on a sheet may meet it quite differently, and its screening of the sheet's gap isn't included.", "A stack has a gap if r²SCAN gives it over 0.3 eV at its one k-point. The others are averaged in, and the mean is unsound if they are the majority.", "By our own rule, a cell is partly crystallised if its cations' strongest Bragg peak is over half a perfect crystal's. Glassy ones have 0.15 to 0.4 of it, and some lie between.", "The hybrid's gaps of these glasses can miss those of real films by about 2 eV either way. Silica's is 9.9 eV against a measured 8.9 (Afanas'ev and Stesmans, 2000).", "The quick quench leaves defects in some films, such as molecules of water, or silicon with under four anions."], "against_photoemission": "This very pair wasn't compared. In the check's SiO₂ on monolayer MoS₂, the insulator's conduction edge over the channel's valence edge is 1.41 eV above one group's measured value. In the check's SiO₂ on multilayer MoS₂, the insulator's conduction edge over the channel's valence edge is 0.97 eV above one group's measured value. Nitrogen moves the valence edge, and this design may miss by another amount.", "this_stack": {"electron_barrier_ev": 2.84, "hole_barrier_ev": 1.548, "r2scan_gap_at_one_k_point_ev": 1.069}, "mean_of_all_stacks": {"electron_barrier_ev": 2.401, "hole_barrier_ev": 1.954, "percent_with_a_gap": 93.75}, "partly_crystallised": false, "strongest_bragg_peak_of_the_cations": 0.263, "closest_pair_across_without_hydrogen": {"atoms": "S–O", "angstrom": 2.96}, "hydrogens_on_no_anion": 0, "oxygens_with_two_or_more_hydrogens": 1, "silicons_with_under_four_anions": 1, "quench_ps": 15.0, "structure_from_learned_potential": {"lattice_angstrom": [[11.0, 0.0, 0.0], [-5.5, 9.526, 0.0], [0.0, 0.0, 26.178]], "sites_fractional": [["Mo", 0.1866, 0.6732, 0.0579], ["S", 0.8504, 0.3387, 0.9994], ["S", 0.8506, 0.3396, 0.1181], ["Mo", 0.3516, 0.0068, 0.0584], ["S", 0.0178, 0.672, 0.9988], ["S", 0.0189, 0.6721, 0.1157], ["Mo", 0.1844, 0.1724, 0.059], ["S", 0.851, 0.8398, 0.9987], ["S", 0.852, 0.8397, 0.1176], ["Mo", 0.3521, 0.5064, 0.059], ["S", 0.0184, 0.1723, 0.9994], ["S", 0.0174, 0.1725, 0.1182], ["Mo", 0.5189, 0.8407, 0.0579], ["S", 0.1862, 0.5064, 0.9995], ["S", 0.1851, 0.5073, 0.1181], ["Mo", 0.518, 0.3393, 0.0589], ["S", 0.1853, 0.0076, 0.9989], ["S", 0.1844, 0.0057, 0.1179], ["Mo", 0.6853, 0.673, 0.0583], ["S", 0.351, 0.339, 0.9998], ["S", 0.3511, 0.3393, 0.1187], ["Mo", 0.8513, 0.0061, 0.0585], ["S", 0.5183, 0.6726, 0.999], ["S", 0.52, 0.6756, 0.1173], ["Mo", 0.6843, 0.1727, 0.0587], ["S", 0.3521, 0.8408, 0.9987], ["S", 0.3516, 0.8402, 0.1171], ["Mo", 0.8494, 0.5045, 0.0582], ["S", 0.5187, 0.1738, 0.9995], ["S", 0.518, 0.1728, 0.1181], ["Mo", 0.0183, 0.8402, 0.0578], ["S", 0.6834, 0.5053, 0.9991], ["S", 0.6849, 0.5069, 0.118], ["Mo", 0.0178, 0.3394, 0.0587], ["S", 0.6859, 0.0074, 0.9989], ["S", 0.685, 0.0067, 0.1177], ["Mg", 0.7267, 0.2925, 0.6187], ["Si", 0.9261, 0.4994, 0.6711], ["Mg", 0.438, 0.8982, 0.6404], ["O", 0.7104, 0.024, 0.4251], ["Mg", 0.762, 0.0781, 0.3426], ["Si", 0.7768, 0.8005, 0.3009], ["Si", 0.5166, 0.1691, 0.5313], ["Si", 0.431, 0.9977, 0.3525], ["O", 0.1278, 0.0149, 0.5607], ["O", 0.1829, 0.6081, 0.573], ["O", 0.0168, 0.3386, 0.9031], ["N", 0.0984, 0.5614, 0.3157], ["Si", 0.8611, 0.1392, 0.5564], ["Mg", 0.7947, 0.6379, 0.7259], ["Si", 0.236, 0.5826, 0.8032], ["O", 0.7311, 0.5004, 0.4436], ["O", 0.5523, 0.3003, 0.7924], ["O", 0.0816, 0.9515, 0.8262], ["O", 0.1385, 0.1653, 0.3747], ["Si", 0.0806, 0.6652, 0.5441], ["O", 0.5669, 0.59, 0.4011], ["Mg", 0.3806, 0.2681, 0.3684], ["O", 0.3997, 0.496, 0.6739], ["N", 0.0579, 0.4591, 0.8041], ["N", 0.8743, 0.5849, 0.7914], ["O", 0.4486, 0.2202, 0.4866], ["O", 0.7982, 0.1511, 0.6133], ["O", 0.4737, 0.4167, 0.8526], ["O", 0.7823, 0.8818, 0.7392], ["N", 0.7738, 0.1148, 0.7181], ["O", 0.8365, 0.4097, 0.2846], ["Mg", 0.6233, 0.2005, 0.7494], ["Mg", 0.9458, 0.6205, 0.2928], ["N", 0.3447, 0.8357, 0.3256], ["N", 0.2333, 0.8808, 0.6319], ["Mg", 0.8284, 0.6787, 0.6176], ["O", 0.5283, 0.4947, 0.4953], ["O", 0.4591, 0.9998, 0.4143], ["O", 0.3591, 0.6802, 0.4945], ["Si", 0.7255, 0.3821, 0.4021], ["Si", 0.185, 0.7908, 0.6858], ["O", 0.2609, 0.488, 0.8499], ["O", 0.2091, 0.8356, 0.5281], ["N", 0.5734, 0.0609, 0.3109], ["O", 0.4854, 0.3742, 0.6102], ["Si", 0.1423, 0.2399, 0.4273], ["Mg", 0.8178, 0.3902, 0.5033], ["O", 0.7851, 0.2873, 0.8039], ["O", 0.2794, 0.199, 0.7908], ["O", 0.4637, 0.8032, 0.5825], ["O", 0.9414, 0.2488, 0.32], ["Si", 0.4463, 0.9183, 0.2719], ["Mg", 0.3833, 0.3732, 0.2549], ["Si", 0.9483, 0.403, 0.3262], ["O", 0.9277, 0.419, 0.6198], ["O", 0.6806, 0.2509, 0.4448], ["O", 0.0341, 0.2019, 0.567], ["O", 0.3374, 0.8018, 0.7037], ["O", 0.5391, 0.0436, 0.5043], ["Si", 0.1248, 0.1463, 0.5342], ["Mg", 0.6595, 0.5016, 0.8101], ["O", 0.7299, 0.7843, 0.2393], ["O", 0.5653, 0.21, 0.6643], ["O", 0.0983, 0.3529, 0.4336], ["Si", 0.613, 0.0829, 0.4473], ["O", 0.4611, 0.5558, 0.2272], ["O", 0.7863, 0.9738, 0.5434], ["Si", 0.4792, 0.5177, 0.6173], ["O", 0.6007, 0.8806, 0.6667], ["O", 0.8439, 0.9613, 0.3194], ["O", 0.1985, 0.6984, 0.4084], ["N", 0.2725, 0.7494, 0.8047], ["N", 0.0644, 0.0647, 0.735], ["N", 0.4009, 0.1033, 0.5802], ["O", 0.4072, 0.4276, 0.3267], ["O", 0.5888, 0.7108, 0.3129], ["O", 0.3456, 0.0837, 0.3369], ["Si", 0.8839, 0.1522, 0.6673], ["Si", 0.4567, 0.5563, 0.7315], ["O", 0.143, 0.8535, 0.7331], ["Si", 0.3509, 0.6623, 0.5542], ["N", 0.6018, 0.5817, 0.752], ["O", 0.0099, 0.557, 0.4972], ["Mg", 0.8774, 0.1831, 0.7853], ["O", 0.5511, 0.8792, 0.7661], ["Si", 0.2381, 0.6707, 0.3507], ["Si", 0.0926, 0.3568, 0.8479], ["Mg", 0.0437, 0.1376, 0.3113], ["O", 0.082, 0.6248, 0.6802], ["Si", 0.6721, 0.9339, 0.7219], ["O", 0.0642, 0.114, 0.4749], ["N", 0.3713, 0.1367, 0.8752], ["Mg", 0.2703, 0.0562, 0.735], ["N", 0.4958, 0.8236, 0.2349], ["Mg", 0.0718, 0.7749, 0.8018], ["O", 0.2119, 0.1543, 0.2676], ["O", 0.5932, 0.3267, 0.3641], ["Si", 0.3343, 0.1126, 0.272], ["O", 0.7947, 0.5251, 0.6639], ["Si", 0.5572, 0.7098, 0.246], ["Si", 0.9258, 0.9377, 0.7036], ["O", 0.0458, 0.2854, 0.6671], ["O", 0.977, 0.7259, 0.2262], ["Si", 0.4007, 0.337, 0.4897], ["Si", 0.3936, 0.8653, 0.7634], ["Mg", 0.6403, 0.28, 0.2949], ["Si", 0.0984, 0.0908, 0.8002], ["Si", 0.4391, 0.217, 0.6343], ["O", 0.8475, 0.7143, 0.3176], ["O", 0.6597, 0.3002, 0.5516], ["Si", 0.6516, 0.5935, 0.4528], ["O", 0.8855, 0.4017, 0.7214], ["Mg", 0.6583, 0.8472, 0.5999], ["O", 0.2791, 0.285, 0.5327], ["O", 0.6329, 0.6545, 0.61], ["Si", 0.2338, 0.9533, 0.5771], ["Si", 0.8997, 0.4457, 0.7843], ["Si", 0.4185, 0.2556, 0.8281], ["O", 0.3107, 0.1791, 0.6727], ["O", 0.322, 0.5522, 0.7559], ["O", 0.3505, 0.6143, 0.3627], ["O", 0.4284, 0.0273, 0.7591], ["N", 0.0418, 0.1961, 0.8247], ["O", 0.7504, 0.7483, 0.4709], ["O", 0.3199, 0.3141, 0.4356], ["O", 0.8983, 0.0132, 0.6531], ["Si", 0.4711, 0.5782, 0.3531], ["Mg", 0.1853, 0.2449, 0.6954], ["Mg", 0.0614, 0.5046, 0.4319], ["Mg", 0.3192, 0.814, 0.4634], ["O", 0.4759, 0.2607, 0.2595], ["O", 0.3595, 0.5282, 0.5816], ["N", 0.3497, 0.9832, 0.2402], ["N", 0.8837, 0.4167, 0.3847], ["Mg", 0.7993, 0.9378, 0.4703], ["O", 0.908, 0.7958, 0.6794], ["O", 0.9676, 0.6806, 0.5754], ["O", 0.8529, 0.2373, 0.5154], ["Mg", 0.0996, 0.4129, 0.6055], ["H", 0.9022, 0.7455, 0.2183], ["H", 0.4689, 0.8219, 0.1976], ["H", 0.2668, 0.9132, 0.2191], ["H", 0.0005, 0.6993, 0.1936], ["H", 0.4059, 0.4482, 0.8587], ["H", 0.0351, 0.4249, 0.919], ["H", 0.2795, 0.045, 0.8723], ["H", 0.4381, 0.1346, 0.9009]]}, "structure_after_r2scan": {"lattice_angstrom": [[11.0, 0.0, 0.0], [-5.5, 9.526, 0.0], [0.0, 0.0, 26.178]], "sites_fractional": [["Mo", 0.2061, 0.6831, 0.0564], ["S", 0.8702, 0.35, 0.9983], ["S", 0.8713, 0.3502, 0.1173], ["Mo", 0.3712, 0.0174, 0.0569], ["S", 0.0377, 0.6826, 0.9971], ["S", 0.0398, 0.6836, 0.1152], ["Mo", 0.2048, 0.1835, 0.0573], ["S", 0.8719, 0.8511, 0.9971], ["S", 0.8725, 0.8505, 0.1165], ["Mo", 0.372, 0.5172, 0.0573], ["S", 0.0386, 0.184, 0.9976], ["S", 0.0381, 0.1837, 0.117], ["Mo", 0.5391, 0.8512, 0.0564], ["S", 0.2056, 0.5161, 0.9974], ["S", 0.2057, 0.5175, 0.1169], ["Mo", 0.5381, 0.3504, 0.0576], ["S", 0.2049, 0.0179, 0.997], ["S", 0.2046, 0.0166, 0.1168], ["Mo", 0.7055, 0.6841, 0.0569], ["S", 0.3716, 0.3501, 0.9977], ["S", 0.3711, 0.3502, 0.1173], ["Mo", 0.872, 0.0173, 0.0571], ["S", 0.5385, 0.6835, 0.9971], ["S", 0.5397, 0.6857, 0.116], ["Mo", 0.7045, 0.1835, 0.0576], ["S", 0.3719, 0.851, 0.9968], ["S", 0.3717, 0.8503, 0.1158], ["Mo", 0.8703, 0.5161, 0.0573], ["S", 0.5387, 0.1844, 0.9978], ["S", 0.5374, 0.183, 0.1171], ["Mo", 0.0388, 0.8512, 0.0566], ["S", 0.7043, 0.5163, 0.9975], ["S", 0.7047, 0.5176, 0.1172], ["Mo", 0.0384, 0.3505, 0.0573], ["S", 0.7061, 0.0184, 0.9972], ["S", 0.7048, 0.0165, 0.1168], ["Mg", 0.7206, 0.2909, 0.6201], ["Si", 0.9232, 0.4957, 0.6713], ["Mg", 0.4347, 0.8975, 0.6416], ["O", 0.704, 0.0221, 0.4247], ["Mg", 0.7573, 0.0775, 0.3439], ["Si", 0.7711, 0.7991, 0.3013], ["Si", 0.511, 0.1677, 0.5314], ["Si", 0.4277, 0.9975, 0.3519], ["O", 0.1211, 0.0109, 0.5606], ["O", 0.1768, 0.6056, 0.5736], ["O", 0.0131, 0.3403, 0.9037], ["N", 0.0941, 0.5601, 0.3158], ["Si", 0.8556, 0.133, 0.5572], ["Mg", 0.7887, 0.6289, 0.7269], ["Si", 0.2325, 0.5806, 0.8041], ["O", 0.7238, 0.4993, 0.4427], ["O", 0.5503, 0.2996, 0.7937], ["O", 0.0801, 0.9487, 0.8277], ["O", 0.136, 0.1647, 0.3749], ["Si", 0.0745, 0.6622, 0.5448], ["O", 0.5602, 0.5869, 0.4008], ["Mg", 0.3733, 0.2647, 0.3689], ["O", 0.3954, 0.4927, 0.6748], ["N", 0.0549, 0.4568, 0.805], ["N", 0.8693, 0.5797, 0.7926], ["O", 0.4466, 0.222, 0.4864], ["O", 0.7925, 0.1468, 0.6137], ["O", 0.4667, 0.413, 0.8543], ["O", 0.7785, 0.8841, 0.7421], ["N", 0.767, 0.1127, 0.7183], ["O", 0.8331, 0.4086, 0.2835], ["Mg", 0.6186, 0.1965, 0.7509], ["Mg", 0.941, 0.6184, 0.2943], ["N", 0.3415, 0.8347, 0.3253], ["N", 0.2308, 0.8801, 0.6327], ["Mg", 0.8224, 0.6756, 0.619], ["O", 0.5232, 0.4953, 0.4958], ["O", 0.4555, 0.0023, 0.4136], ["O", 0.3528, 0.6768, 0.4952], ["Si", 0.7198, 0.3814, 0.4021], ["Si", 0.1806, 0.7876, 0.6861], ["O", 0.2579, 0.4852, 0.8506], ["O", 0.203, 0.832, 0.5286], ["N", 0.5696, 0.0592, 0.3099], ["O", 0.4795, 0.3706, 0.6103], ["Si", 0.1378, 0.2392, 0.4277], ["Mg", 0.8154, 0.3826, 0.5047], ["O", 0.7824, 0.2822, 0.8047], ["O", 0.2758, 0.1972, 0.7919], ["O", 0.4576, 0.8001, 0.5836], ["O", 0.9366, 0.2472, 0.3203], ["Si", 0.4429, 0.9167, 0.2715], ["Mg", 0.3811, 0.3722, 0.2544], ["Si", 0.9435, 0.4014, 0.3259], ["O", 0.9237, 0.4142, 0.6199], ["O", 0.6784, 0.2509, 0.4448], ["O", 0.0286, 0.1979, 0.5677], ["O", 0.333, 0.7997, 0.7049], ["O", 0.532, 0.0416, 0.5038], ["Si", 0.1203, 0.1439, 0.5346], ["Mg", 0.6553, 0.5017, 0.812], ["O", 0.7269, 0.7847, 0.2394], ["O", 0.5568, 0.2039, 0.6642], ["O", 0.0919, 0.3513, 0.433], ["Si", 0.6083, 0.0827, 0.4473], ["O", 0.4619, 0.5542, 0.225], ["O", 0.7811, 0.9671, 0.5448], ["Si", 0.4729, 0.5136, 0.6178], ["O", 0.5945, 0.8745, 0.6684], ["O", 0.8373, 0.9592, 0.3201], ["O", 0.195, 0.6979, 0.4084], ["N", 0.2688, 0.7473, 0.8063], ["N", 0.06, 0.0612, 0.7369], ["N", 0.3939, 0.1011, 0.5797], ["O", 0.4027, 0.425, 0.3261], ["O", 0.5832, 0.7067, 0.3122], ["O", 0.3411, 0.0823, 0.3357], ["Si", 0.8779, 0.149, 0.6679], ["Si", 0.4535, 0.5556, 0.7322], ["O", 0.1366, 0.848, 0.7336], ["Si", 0.3444, 0.6595, 0.5551], ["N", 0.5989, 0.5818, 0.7535], ["O", 0.0038, 0.553, 0.4978], ["Mg", 0.8737, 0.1768, 0.7858], ["O", 0.5464, 0.88, 0.7676], ["Si", 0.2344, 0.6704, 0.3507], ["Si", 0.0893, 0.3545, 0.8483], ["Mg", 0.039, 0.1367, 0.3119], ["O", 0.0796, 0.6213, 0.6797], ["Si", 0.6665, 0.932, 0.7233], ["O", 0.0608, 0.1137, 0.4751], ["N", 0.3703, 0.1338, 0.8762], ["Mg", 0.2625, 0.0514, 0.7347], ["N", 0.4895, 0.8189, 0.2344], ["Mg", 0.0687, 0.7708, 0.8027], ["O", 0.2072, 0.152, 0.2667], ["O", 0.5869, 0.3224, 0.3639], ["Si", 0.33, 0.1104, 0.2709], ["O", 0.7902, 0.5195, 0.664], ["Si", 0.5539, 0.7075, 0.2454], ["Si", 0.9195, 0.9343, 0.7057], ["O", 0.0401, 0.282, 0.668], ["O", 0.9723, 0.723, 0.2267], ["Si", 0.3962, 0.3369, 0.4904], ["Si", 0.388, 0.8634, 0.7646], ["Mg", 0.6364, 0.279, 0.2945], ["Si", 0.0957, 0.0881, 0.8019], ["Si", 0.4314, 0.2126, 0.6343], ["O", 0.842, 0.7126, 0.3174], ["O", 0.6556, 0.2964, 0.5522], ["Si", 0.6455, 0.5922, 0.4527], ["O", 0.8833, 0.3999, 0.7221], ["Mg", 0.6514, 0.8424, 0.6011], ["O", 0.2747, 0.2829, 0.5335], ["O", 0.6265, 0.6503, 0.6105], ["Si", 0.2277, 0.9497, 0.5775], ["Si", 0.8958, 0.4414, 0.7852], ["Si", 0.4154, 0.2538, 0.8288], ["O", 0.303, 0.1754, 0.6725], ["O", 0.3189, 0.5523, 0.7567], ["O", 0.346, 0.6129, 0.3622], ["O", 0.4211, 0.025, 0.7601], ["N", 0.038, 0.1925, 0.8267], ["O", 0.7452, 0.748, 0.4695], ["O", 0.315, 0.3144, 0.4362], ["O", 0.8939, 0.0104, 0.655], ["Si", 0.465, 0.5751, 0.353], ["Mg", 0.1782, 0.2401, 0.696], ["Mg", 0.0558, 0.5042, 0.4314], ["Mg", 0.3137, 0.8116, 0.4643], ["O", 0.472, 0.2577, 0.2581], ["O", 0.3522, 0.5246, 0.5827], ["N", 0.3442, 0.9796, 0.2391], ["N", 0.878, 0.4181, 0.3836], ["Mg", 0.7932, 0.9371, 0.4711], ["O", 0.8986, 0.7908, 0.6817], ["O", 0.9617, 0.6777, 0.5763], ["O", 0.8442, 0.2252, 0.5143], ["Mg", 0.0988, 0.4116, 0.6071], ["H", 0.8984, 0.7442, 0.2191], ["H", 0.4535, 0.8101, 0.198], ["H", 0.2561, 0.9037, 0.2218], ["H", 0.9971, 0.6975, 0.1943], ["H", 0.3992, 0.4466, 0.8573], ["H", 0.0138, 0.4251, 0.9132], ["H", 0.2802, 0.0412, 0.8708], ["H", 0.4435, 0.122, 0.8951]]}, "definitions": "The barrier for holes is the channel's valence edge less the insulator's, and that for electrons is the insulator's conduction edge less the channel's. By our own rule, the glass's valence edge passes over one filled level for every 20 anions, which in oxides usually puts it 0.2 to 0.7 eV under the highest, and with nitrogen can put it further. Its conduction edge passes over up to as many empty levels that are spread over fewer than ten atoms.", "run_times": ["r²SCAN and HSE06 on the channel in our DFT code, 2 runs (3 to 12 atoms): 8 to 30 s each on 16 vCPUs (AMD EPYC, Intel Xeon).", "melt, quench and vibrations of the glass with PET-MAD, 6 runs (123 atoms): 1,501 to 3,233 s each on 4 vCPUs (AMD EPYC, Intel Xeon).", "r²SCAN relaxation of the glass in our DFT code, 6 runs (123 atoms): 155 to 397 s each on 16 vCPUs (AMD EPYC).", "levels of the glass in our DFT code, once with HSE06 and twice with dielectric-dependent PBE0, 6 runs (123 atoms): 202 to 464 s each on 16 vCPUs (AMD EPYC, Intel Xeon).", "melt and quench of the film with PET-MAD, 16 runs (147 atoms): 1,793 to 3,289 s each on 4 vCPUs (AMD EPYC).", "relaxation of the sheet on the film with PET-MAD and D3, 16 runs (183 atoms): 281 to 865 s each on 4 vCPUs (AMD EPYC, Intel Xeon).", "r²SCAN+rVV10 relaxation of the stack in our DFT code, 16 runs (183 atoms): 48 to 114 s each on 16 vCPUs (AMD EPYC)."]}